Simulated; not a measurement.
{"formula": "C10H8Cl2I2N2Pt", "space_group": "C2/c", "property": "band gap", "method": {"name": "HSE06, without phonons or spin–orbit coupling, but for the values that name the coupling", "program": "dft", "known_error": ""}, "notes": ["If this gap lies between the filled and the empty d levels of Pt, excitations within that shell can absorb light far below it.", "HSE06's band edges were sought on its k-mesh, at points where the ground state's bands lie at or near their edges, and where its own levels pointed to a narrower gap. So a place that symmetry doesn't fix is usually taken from those bands, and is only rough.", "The change that spin–orbit coupling makes to the gap is from HSE06 made self-consistent with it.", "Coordinates of k are in the reciprocal axes of the conventional cell."], "structure": {"cell": {"a": 25.175, "b": 4.149, "c": 16.248, "beta": 126.17}, "sites": [["N", "8f", 0.0685, 0.0933, 0.1489], ["H", "8f", 0.0039, 0.3892, 0.152], ["H", "8f", 0.0823, 0.497, 0.3397], ["H", "8f", 0.1392, 0.1859, 0.656], ["H", "8f", 0.1931, 0.2485, 0.4369], ["Pt", "4a", 0, 0, 0], ["C", "8f", 0.0526, 0.2844, 0.1984], ["C", "8f", 0.0964, 0.3431, 0.3017], ["C", "8f", 0.1291, 0.0369, 0.6999], ["C", "8f", 0.1586, 0.2065, 0.3557], ["C", "8f", 0.1753, 0.0188, 0.3034], ["I", "8f", 0.2295, 0.3296, 0.1193], ["Cl", "8f", 0.0748, 0.1185, 0.9662]], "relaxed_in": "r²SCAN+rVV10", "starting_structure": "a measured one from the Crystallography Open Database"}, "values": {"band_gap_eV": 3.64, "gap_type": "indirect", "valence_top_at": "zone-boundary point k = (1, 0, 0)", "conduction_bottom_at": "near k = (1, 0.4, 0)", "least_direct_gap_eV": 3.72, "least_direct_gap_at": "zone-boundary point k = (1, 0, 0)", "band_gap_with_spin_orbit_eV": 3.44, "gap_type_with_spin_orbit": "direct, or nearly so", "least_direct_gap_with_spin_orbit_eV": 3.44}, "ground_state": {"method": "r²SCAN+rVV10", "program": "dft", "energy_above_hull_meV_per_atom": 302, "band_gap_eV": 2.59, "band_gap_with_spin_orbit_eV": 2.4, "magnetic_order": "none"}, "run_times": {"this_property": ["HSE06 single point with band energies (50 atoms, 12 k-points, bands at 5 k-points): 80 s on 32 vCPUs (Intel Xeon).", "HSE06 single point with band energies (50 atoms, 5 k-points, bands at 3 k-points): 24 s on 16 vCPUs (AMD EPYC).", "HSE06+SOC single point with band energies (50 atoms, 5 k-points, bands at 3 k-points): 2.9 min on 32 vCPUs (Intel Xeon).", "Together these used 2.4 vCPU-hours."]}}